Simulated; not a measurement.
{"formula": "Cs2MnV2O6Br2", "space_group": "Cmm2", "property": "lattice thermal conductivity", "of": {"temperature_K": 300}, "method": {"name": "the phonons' Boltzmann equation by relaxation times, with three-phonon and isotope scattering but none by spins, and wave-like tunnelling between branches, on forces from r²SCAN+U", "program": "The DFT code and phono3py 4.13, with our own scripts for the force constants", "known_error": "In our tests near 300 K, some in PBEsol, crystals that were too anharmonic for this method or had imaginary modes came out at 0.3 to 4 times the measured value."}, "notes": ["The crystal is taken as perfectly ordered, and any mixing of its elements on one kind of site, as in a solid solution, would usually lower the conductivity, and greatly if their masses differ widely.", "An element's sites are numbered in the order in which the structure lists them.", "Wavevectors q are in the reciprocal axes of the conventional cell.", "The remaining notes are on the crystal's structure and ground state.", "In our tests on oxides of divalent Mn or Ni, the gap in r²SCAN with a U was mostly too narrow, by up to 1.8 eV.", "r²SCAN+U can choose the wrong magnetic order, or give one to a crystal that really has none."], "caution": "Some of these results are doubtful; see the notes after them.", "structure": {"cell": {"a": 5.671, "b": 17.862, "c": 5.724}, "sites": [["Cs", "4e", 0, 0.3656, 0], ["Mn", "2a", 0, 0, 0.467], ["V", "4e", 0, 0.1999, 0.4943], ["O", "4c", 0.25, 0.25, 0.3833], ["O", "4e", 0, 0.1117, 0.3972], ["O", "4e", 0, 0.2018, 0.7769], ["Br", "2a", 0, 0, 0.9275], ["Br", "2b", 0, 0.5, 0.4745]], "relaxed_in": "r²SCAN+U (U = 1.7 eV on Mn and 1 eV on V)", "starting_structure": "a calculated one from the Materials Project"}, "values": {"conductivity_W_per_m_K": null}, "ground_state": {"method": "r²SCAN+U", "program": "dft", "energy_above_hull_meV_per_atom": 11, "magnetic_order": "antiferromagnetic"}, "notes_on_the_results": {"notes": ["The conductivity isn't settled, since the fitted force constants give imaginary phonons, among them a long sound wave of 6i cm⁻¹ at q = (0, 0, 1/7) (in the Brillouin zone of Cmm2), moving the atoms mostly along a, with 39% of its kinetic energy on Cs, 26% on Br (15% on Br2 and 11% on Br1), 18% on O and 11% on V, which may be the fit's error or a real instability.", "With the imaginary modes simply left out, phono3py gives 0.89 W/(m K) at 300 K, as a mean over directions, with principal values from 0.36 to 1.4. That is by relaxation times and tunnelling, and without four-phonon scattering. It may be far off, and counts as no value. In our test in DFT, five real crystals with modes of up to 110i cm⁻¹ came out at 0.3 to 1.9 times their measured conductivities.", "The forces are those of the antiferromagnetic state that was calculated, at 0 K. Its spins then have less symmetry than the crystal, so the fit averages the force constants over their domains, and misses the harmonic forces by 0.6%. Heat that the spins carry is left out, and so is their scattering of phonons. That scattering would lower the lattice's part, above all where the spins are disordered. In our test at 300 K, MnF₂, MnO and MnTe, and NiO and Fe₂O₃ with a U, came out at 0.7 to 1.4 times their measured conductivities, but Cr₂O₃ at 3.4 times.", "In its harmonic spectrum, by frozen waves, a mode at Γ or on the zone's boundary is too soft, beside the calculation's noise, to be sure of its frequency or that it's real."]}, "run_times": {"this_property": ["Drawing of randomly displaced supercells: 3 s on 4 vCPUs (AMD EPYC).", "r²SCAN+U single point, 58 runs (spin-polarised): from 18 s (78 atoms, 2 k-points) to 84 s (130 atoms, 4 k-points) on 16 vCPUs, summing to 38 min.", "PBEsol+U single point (26 atoms, 18 k-points, spin-polarised): 22 s on 4 vCPUs (AMD EPYC).", "PBEsol+U single point (26 atoms, 75 k-points, spin-polarised): 30 s on 16 vCPUs (AMD EPYC).", "PBEsol+U relaxation (26 atoms, 18 k-points, spin-polarised, 8 steps): 22 s on 16 vCPUs (AMD EPYC).", "PBEsol+U single point with band energies, 2 runs (26 atoms, 75 k-points, spin-polarised): 36 s (bands at 18 k-points) and 62 s (bands at 55 k-points) on 16 vCPUs (AMD EPYC).", "PBEsol+U DFPT permittivity and Born charges with their ground state (26 atoms, 32 k-points, further k-points of its own for the field's response, spin-polarised): 2.1 min on 16 vCPUs (AMD EPYC).", "phono3py, harmonic phonons, after a fit of force constants to given forces (13 atoms, 594 q-points): 72 s on 16 vCPUs (AMD EPYC).", "phono3py, phonon Boltzmann transport by relaxation times with three-phonon scattering, after a fit of force constants to given forces (13 atoms, 594 q-points): 3.3 min on 16 vCPUs (AMD EPYC).", "Together these used 13 vCPU-hours."]}}